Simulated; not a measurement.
{"formula": "IrAs3", "space_group": "Im-3", "property": "band gap under pressure", "method": {"name": "r²SCAN, from cells of slightly less and more volume with the shape and atoms relaxed, at 0 K", "program": "dft", "known_error": "In our tests of r²SCAN on nine mostly stiff crystals without moments, the gap's dE/d ln V was on average 1.0 eV from the measured one and its dE/dP 7 meV per GPa, though a soft crystal's error per GPa can be many times that."}, "notes": ["The remaining notes are on the crystal's structure and ground state.", "The ground state's two gaps alone don't show whether spin–orbit coupling has inverted the bands."], "caution": "Some of these results are doubtful; see the notes after them.", "values": {"gap_slope_with_pressure_meV_per_GPa": 31.3, "gap_slope_with_log_volume_eV": -4.49, "least_direct_gap_slope_with_log_volume_eV": -4.49, "hydrostatic_bulk_modulus_GPa": 143}, "measured": ["Measured: bulk modulus 150 GPa (skutterudite)."], "structure": {"cell": {"a": 8.514}, "sites": [["Ir", "8c", 0.25, 0.25, 0.25], ["As", "24g", 0, 0.1451, 0.3479]], "relaxed_in": "r²SCAN", "starting_structure": "a measured one from the Crystallography Open Database"}, "ground_state": {"method": "r²SCAN", "program": "dft", "energy_above_hull_meV_per_atom": 0, "band_gap_eV": 0.39, "band_gap_with_spin_orbit_eV": 0.42, "magnetic_order": "none"}, "notes_on_the_results": {"notes": ["With 1% less and more volume (steps of 0.01 in ln V), and the shape and atoms relaxed, the pressure changes by +1.47 and −1.40 GPa, which is a bulk modulus of 143 GPa.", "The r²SCAN gap changes by +45 meV when squeezed and by −45 meV when stretched, so dE/d ln V is −4.49 eV and dE/dP is 31.3 meV per GPa.", "The gap stays direct, so the least direct gap has nearly the same slope.", "Spin–orbit coupling may invert the bands, and these values, which leave it out, could then be far off.", "The remaining notes are on the crystal's structure and ground state.", "In r²SCAN, a gap as narrow as this crystal's is often half the real one, or less."]}, "run_times": {"this_property": ["r²SCAN relaxation in a fixed cell, 3 runs (16 atoms, 5×5×5 k-mesh): from 5 s (1 step) to 7 s (3 steps) on 16 vCPUs, summing to 19 s.", "r²SCAN single point with band energies, 3 runs (16 atoms, 5×5×5 k-mesh, bands at 8 k-points): 9 to 11 s each on 4 vCPUs (AMD EPYC), summing to 29 s.", "Together these used 7.0 vCPU-minutes."]}}